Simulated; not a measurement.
{"formula": "YRu2B2", "space_group": "I4/mmm", "property": "orbital make-up of the electronic states", "method": {"name": "r²SCAN, with Löwdin's projections of the states", "program": "our DFT code", "known_error": "In our tests on 61 crystals, our DFT code and VASP agreed within 0.05 eV on a centre and 1 point on a share nine times in ten, but another choice of orbitals often changes a share by 10 to 60% of itself, and typically moves a centre by 0.1 eV, or by 0.3 for an early metal's d and 0.7 for a metal's p."}, "notes": ["Our DFT code projects the states on free atoms' orbitals, made orthogonal by Löwdin's method, and our own script averages over energy, so counts and shares are approximate.", "A shell's centre is the mean energy of the middle 80% of its filled states, over all its element's atoms, and its marks are the means around their 10% and 90% points. Its count includes its share of the bonds, so a formally empty shell has one too.", "Energies are from the Fermi level, and states are counted down to −12 eV, or −17 for Y 4d and B 2p. A shell may have gaps between its marks, so its centre is a mean and needn't be a level. Weight in a distant band can pull a mark far out, and the centre too.", "Densities of states are of both spins, and are converged to about 5%, except beside narrow peaks and in dips. Those at the Fermi level are averaged over about 0.1 eV, so beside a steep edge they take in its tail.", "The rest of the states lies in shells that aren't named, such as most elements' outer s, or in no orbital, as between the atoms. Most metals' empty p shells aren't projected on, so their neighbours' counts and shares take in part of that weight.", "The d shell of Y is wide enough to take in part of the neighbours' states, so its weight in the filled states and at the Fermi level can be too high."], "values": {"filled_shells": {"Y 4d": {"electrons_per_atom": 1.7, "centre_eV": -2.77, "lower_mark_eV": -7.0, "upper_mark_eV": -0.4}, "Ru 4d": {"electrons_per_atom": 7.3, "centre_eV": -2.95, "lower_mark_eV": -6.0, "upper_mark_eV": -0.8}, "B 2p": {"electrons_per_atom": 2.3, "centre_eV": -3.6, "lower_mark_eV": -5.5, "upper_mark_eV": -1.5}}, "states_at_the_fermi_level_per_eV_per_atom": 0.37, "mean_states_per_eV_per_atom_in_ranges_from_the_fermi_level": {"−1.5 to 0 eV": 0.56, "−0.3 to 0 eV": 0.44, "0 to 0.3 eV": 0.4, "0 to 1.5 eV": 0.32}, "shares_at_the_fermi_level_percent": {"Ru 4d": 47, "Y 4d": 25, "B 2p": 21, "the rest": 7}, "states_at_the_fermi_level_per_eV_per_atom_of_its_element": {"Y 4d": 0.45, "Ru 4d": 0.43, "B 2p": 0.19}}, "structure": {"cell": {"a": 3.987, "c": 9.27}, "sites": [["Y", "2a", 0, 0, 0], ["Ru", "4d", 0, 0.5, 0.25], ["B", "4e", 0, 0, 0.3208]], "relaxed_in": "r²SCAN", "starting_structure": "a calculated one from the Alexandria database"}, "ground_state": {"method": "r²SCAN", "program": "our DFT code", "energy_above_hull_meV_per_atom": 63, "magnetic_order": "none"}, "notes_on_the_results": {"notes": ["Within 1.5 eV of the Fermi level the density of states, per eV and atom and averaged over about 0.1 eV, is highest (0.82) at the lower end of that range. Within 1.5 eV of the Fermi level it is lowest (0.17) at +0.60 eV.", "The remaining notes are on the crystal's structure and ground state.", "The crystal lies 63 meV per atom above another structure of this formula, one built by analogy with a form of GdRu₂B₂, in space group Fddd."]}, "run_times": {"this_property": ["Our DFT code, r²SCAN single point with density of states (5 atoms, 10×10×10 k-mesh, 18×18×18 k-mesh for the density of states): 38 s on 4 vCPUs (Intel Xeon)."]}}